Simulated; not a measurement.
{"formula": "Zr4AuGaN2", "space_group": "P-6m2", "property": "Bader charges", "method": {"name": "r²SCAN, with Bader's analysis of the density", "program": "our DFT code", "known_error": "In our tests on over 100 crystals, our DFT code's and VASP's mean charges of an element differed by 0.01 e in the median, and by about 0.3 e at most, in perchlorates, where our DFT code's match a calculation with all the electrons."}, "notes": ["Sites are numbered by element in the order of the structure's list, and are given only where an element's atoms differ by 0.05 e or more.", "A Bader charge is not an oxidation state: in a salt it's usually smaller, and in an alloy it also counts how the atoms share the space.", "Our own script averages the atoms' charges, and gives any maximum of the density on a bond between two like atoms of a non-metal or metalloid to those atoms.", "Electrons between the atoms, as in an electride, count as an atom's unless the density has a maximum there.", "The values leave out spin–orbit coupling."], "values": {"mean_charges_e": {"Zr": 1.64, "Au": -1.49, "Ga": -1.14, "N": -1.97}, "charges_of_unlike_sites_e": {"Zr1": 1.54, "Zr2": 1.75}, "mean_basin_volumes_Å3": {"Zr": 13.8, "Au": 26.3, "Ga": 23.9, "N": 12.6}}, "structure": {"cell": {"a": 3.287, "c": 13.953}, "sites": [["Zr", "2g", 0, 0, 0.3405], ["Zr", "2h", "1/3", "2/3", 0.1608], ["Au", "1a", 0, 0, 0], ["Ga", "1d", "1/3", "2/3", 0.5], ["N", "2i", "2/3", "1/3", 0.2497]], "relaxed_in": "r²SCAN", "starting_structure": "a calculated one from the Open Quantum Materials Database"}, "ground_state": {"method": "r²SCAN", "program": "our DFT code", "energy_above_hull_meV_per_atom": 93, "magnetic_order": "none"}, "run_times": {"this_property": ["Our DFT code, r²SCAN single point with Bader charges (8 atoms, 900 k-points): 17 s on 4 vCPUs (AMD EPYC)."]}}